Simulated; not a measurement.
{"formula": "Mg2GeSe4", "space_group": "Pnma", "property": "relaxed structure and ground state", "method": {"name": "LDA", "program": "dft", "in_general": "The crystal is relaxed with density functional theory in a plane-wave PAW code, using LDA, the local density approximation, with spin. DFT starts from a learned potential's guess (PET-MAD or PET-OMat) where that lies near the starting structure, and from the starting structure too where the guess goes far. A few collinear magnetic orders are tried wherever a moment survives, and the relaxation keeps the starting symmetry unless such an order lowers it. All this is at 0 K, for perfectly ordered crystals, without zero-point energy, spin–orbit coupling, a Hubbard U or long-range dispersion forces.", "caveats": ["Its PAW files were made for PBE, and in tests two programs' LDA formation energies typically differed by 0.01 eV per atom, and by 0.02 in oxides."]}, "values": {"volume_Å3_per_atom": 22.86, "density_g_per_cm3": 4.54, "formation_energy_eV_per_atom": -0.839, "band_gap_eV": 1.3, "least_direct_gap_eV": 1.46, "magnetic_order": "none"}, "structure": {"cell": {"a": 13.257, "b": 7.729, "c": 6.247}, "sites": [["Mg", "4a", 0, 0, 0], ["Mg", "4c", 0.2303, 0.25, 0.4948], ["Ge", "4c", 0.4113, 0.25, 0.9099], ["Se", "4c", 0.0728, 0.25, 0.7505], ["Se", "4c", 0.4068, 0.25, 0.2815], ["Se", "8d", 0.1699, 0.5137, 0.2419]], "relaxed_in": "LDA", "starting_structure": "a calculated one from the Materials Project", "before_relaxation": {"space_group": "Pnma", "cell": {"a": 13.5, "b": 7.854, "c": 6.338}, "sites": [["Mg", "4a", 0, 0, 0], ["Mg", "4c", 0.2308, 0.25, 0.4973], ["Ge", "4c", 0.4114, 0.25, 0.9104], ["Se", "4c", 0.0708, 0.25, 0.7481], ["Se", "4c", 0.4071, 0.25, 0.2784], ["Se", "8d", 0.1681, 0.5156, 0.245]]}}, "notes_on_the_results": {"notes": ["Relaxed Mg₂GeSe₄: space group Pnma, 28 atoms in the primitive cell, 22.86 Å³ per atom, 4.54 g/cm³", "Neighbours: Mg1 has 6 Se (2 at 2.66, 2 at 2.67 and 2 at 2.71 Å) [MgSe₆ octahedron, angles 83 to 97°]. Mg2 has 6 Se at 2.63 to 2.73 Å [MgSe₆ octahedron, angles 82 to 98°]. Ge has 4 Se (1 at 2.32, 1 at 2.36 and 2 at 2.37 Å) [GeSe₄ tetrahedron, angles 101 to 117°]. Se1 has 1 Ge at 2.36 Å and 3 Mg (1 at 2.63 and 2 at 2.66 Å). Se2 has 1 Ge at 2.32 Å and 3 Mg (2 at 2.67 and 1 at 2.69 Å). Se3 has 1 Ge at 2.37 Å and 3 Mg (1 at 2.70, 1 at 2.71 and 1 at 2.73 Å). The shortest Mg–Ge distance is 3.42 Å and Mg–Mg 3.86 Å.", "Formation energy: −0.839 eV per atom, from hcp Mg (space group P6_3/mmc), Ge (space group Fd-3m) and trigonal Se (space group P3_121).", "Magnetism: no moments survive from a start with parallel spins.", "Band gap (LDA): 1.30 eV, indirect, from Γ to a point near k = (0, 0, 0.33). The least direct gap is 1.46 eV, at a point near k = (0, 0, 0.3). Here k is in the reciprocal axes of the conventional cell."]}, "run_times": {"this_calculation": ["The learned potential PET-MAD, first guess at the structure, which DFT may not use (28 atoms): 11 s on 4 vCPUs (Intel Xeon).", "LDA single point, 2 runs (28 atoms): 26 s (72 k-points) and 27 s (18 k-points, spin-polarised) on 4 vCPUs (AMD EPYC).", "LDA relaxation (28 atoms, 18 k-points, 5 steps): 14 s on 16 vCPUs (Intel Xeon).", "LDA single point with band energies, 2 runs (28 atoms, 18 k-points): 10 s (bands at 23 k-points) and 16 s (bands at 37 k-points) on 16 vCPUs (AMD EPYC).", "Together these used 15 vCPU-minutes."]}}